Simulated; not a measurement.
{"formula": "NdTe2Se", "space_group": "Cmcm", "property": "band gap", "method": {"name": "HSE06, without phonons or spin–orbit coupling", "program": "our DFT code", "known_error": "In our tests HSE06 closed several narrow gaps, of up to 0.3 eV, and an optical one of 0.75 eV. A zero can also be false where the real crystal has a lower symmetry."}, "notes": ["The calculation keeps the crystal's symmetry, so it could miss a gap that needs orbitals or charges to order, or atoms to pair.", "The remaining notes are on the crystal's structure and ground state.", "Nd is calculated as trivalent, with its 4f electrons held in the core, so their moment and levels are left out. Its PAW file is pslibrary's, regenerated with an added f projector that was set by agreement with VASP.", "The ground state's values with spin–orbit coupling are our DFT code's without it, plus the changes that VASP finds in r²SCAN, since our DFT code can't add it with our PAW files that hold 4f electrons in the core."], "caution": "The crystal's structure or ground state is in some doubt; see the notes after the results.", "values": {"band_gap_eV": 0.0}, "structure": {"cell": {"a": 4.235, "b": 25.397, "c": 4.321}, "sites": [["Nd", "4c", 0, 0.1777, 0.25], ["Te", "4c", 0, 0.5738, 0.25], ["Te", "4c", 0, 0.9261, 0.25], ["Se", "4c", 0, 0.2953, 0.25]], "relaxed_in": "r²SCAN+rVV10", "starting_structure": "a calculated one from the Materials Project"}, "ground_state": {"method": "r²SCAN+rVV10", "program": "our DFT code", "energy_above_hull_meV_per_atom": 5, "band_gap_eV": 0.0, "band_gap_with_spin_orbit_eV": 0.0, "magnetic_order_without_4f_moments": "none"}, "notes_on_the_results": {"notes": ["The remaining notes are on the crystal's structure and ground state.", "The crystal lies 5 meV per atom above another structure of this formula, one from the Materials Project in space group Cmcm too, with much the same sites.", "The lower structure of this formula is probably the crystal itself, calculated on other k-points, so the energy above the hull may be only their error."]}, "run_times": {"this_property": ["Our DFT code, HSE06 single point with band energies (8 atoms, 100 k-points, bands at 10 k-points): 4.5 min on 16 vCPUs (AMD EPYC)."]}}